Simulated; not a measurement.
{"material": "amorphous Ti₅₄Nb₄₀Hf₆ oxide", "nominal_atomic_percent": {"Hf": 1.88, "Nb": 12.5, "O": 68.75, "Ti": 16.88}, "how_its_cells_were_made": "The learned potential PET-MAD-S 1.6 cooled 6 melts of about 99 atoms (starting temperature 3300 to 4100 K) at 72 to 89 K/ps, with its pressure corrected to DFT's, to 45% of their starting temperature, and then to 300 K in a few ps. VASP, in r²SCAN+rVV10 without spin, then relaxed each glass's atoms and volume at 0 K. Springs kept the hot anions from pairing. So fast a quench leaves more disorder than a real glass has, and the composition may really crystallise or unmix.", "cell": "Number 1 of 6. One cell's values scatter about the glass's.", "atoms_in_the_cell": {"Hf": 2, "Nb": 12, "O": 68, "Ti": 17}, "structure": {"method": "A learned potential's quench, last relaxed in r²SCAN+rVV10 by our DFT code.", "cubic_cell_side_angstrom": 10.614, "positions_angstrom": {"Hf": [[2.9, 3.62, 0.67], [0.44, 6.66, 0.36]], "Nb": [[6.35, 3.37, 2.42], [6.07, 8.1, 8.53], [3.25, 6.41, 8.92], [9.22, 6.94, 7.59], [2.71, 6.46, 3.19], [6.35, 3.12, 5.97], [9.96, 7.79, 3.7], [6.35, 3.28, 9.82], [8.71, 2.19, 7.76], [1.91, 1.51, 6.99], [0.99, 4.44, 7.8], [2.19, 3.47, 4.36]], "O": [[0.8, 6.99, 2.5], [9.41, 5.83, 3.69], [7.59, 3.69, 0.76], [9.85, 5.16, 1.11], [5.05, 3.41, 1.04], [1.23, 5.63, 9.33], [4.65, 6.93, 7.5], [1.87, 5.03, 1.73], [7.78, 1.92, 9.61], [2.98, 8.36, 2.6], [2.89, 1.95, 5.4], [5.74, 1.31, 6.3], [7.35, 6.91, 7.78], [5.0, 4.34, 6.41], [6.96, 3.2, 7.87], [3.48, 9.69, 0.05], [2.99, 1.55, 0.25], [0.35, 8.67, 10.49], [5.9, 6.68, 5.06], [0.96, 3.04, 0.32], [9.72, 0.57, 10.6], [8.68, 0.19, 8.17], [4.88, 7.41, 9.88], [10.34, 5.65, 6.92], [7.62, 4.63, 5.64], [5.74, 2.97, 4.14], [10.13, 8.53, 7.74], [7.0, 5.02, 3.0], [7.41, 8.88, 9.65], [6.04, 0.48, 0.11], [2.09, 10.57, 3.69], [9.36, 6.44, 9.52], [0.68, 8.1, 4.91], [2.38, 8.13, 8.29], [3.15, 7.21, 4.91], [1.3, 0.16, 8.97], [2.48, 7.32, 0.08], [8.06, 9.96, 1.28], [9.86, 3.54, 8.39], [9.42, 7.83, 1.47], [1.22, 3.44, 6.14], [3.67, 4.86, 9.89], [1.32, 5.3, 4.23], [6.35, 9.09, 6.67], [5.18, 9.87, 8.6], [3.89, 9.65, 5.54], [0.47, 3.17, 3.43], [4.84, 2.34, 9.23], [1.8, 2.75, 8.49], [1.35, 10.25, 6.25], [8.66, 7.39, 5.57], [1.14, 0.19, 1.26], [4.54, 0.5, 2.38], [3.48, 0.72, 7.79], [3.62, 4.79, 4.19], [8.93, 9.95, 5.54], [10.52, 1.4, 7.04], [6.78, 5.03, 9.47], [2.65, 5.42, 7.29], [7.81, 7.91, 3.44], [5.75, 8.79, 1.65], [8.22, 2.22, 6.0], [7.14, 6.54, 0.86], [4.18, 6.31, 1.96], [6.6, 10.1, 3.97], [10.11, 9.6, 3.06], [7.18, 1.69, 2.35], [2.84, 2.58, 2.65]], "Ti": [[7.58, 5.94, 4.51], [4.42, 6.03, 5.85], [8.21, 5.37, 0.08], [4.88, 10.48, 6.78], [10.09, 10.18, 6.87], [7.93, 0.09, 10.01], [10.08, 9.74, 1.26], [2.76, 0.77, 2.23], [6.27, 0.1, 2.25], [1.96, 9.16, 9.66], [4.44, 0.61, 9.82], [0.91, 1.36, 10.41], [0.11, 4.81, 2.81], [4.08, 7.99, 1.16], [2.28, 9.24, 4.88], [7.51, 8.11, 1.61], [7.4, 9.0, 5.14]]}}, "density": {"method": "The volume that VASP's r²SCAN+rVV10 gave after the learned potential's quench.", "known_error": "It was 4% from the measured density (root mean square) in 45 oxide glasses and dense films.", "g_per_cm3": 4.68}, "thermal_conductivity": {"method": "Calculated by the harmonic theory of Allen and Feldman, in r²SCAN+rVV10 without spin, by our plane-wave PAW DFT code. That relaxed the cell's atoms again at its volume, to 0.003 eV/Å, and found its force constants by perturbation theory, at 500 eV and Γ. They were interpolated to 4×4×4 wavevectors, with the long-ranged forces of the Born charges. A mode's diffusivity sums its couplings to the others by the heat flux, and we gave that sum's delta function a Gaussian's standard deviation of 1.2 meV, which is four spacings of the lower half of the modes. The modes have Bose–Einstein statistics, and the structure is frozen at every temperature. Anharmonicity, the long free paths of sound waves, any electrons' heat and a film's interfaces are left out.", "known_error": "It usually reads low, and it failed its check on films. For about 55 bulk oxide glasses at room temperature, it gave a median 0.8 of the measured value, and 0.65 to 1.1 for eight in ten. About a quarter of those were measured as diffusivities, which we multiplied by our own heat capacities. For 19 oxide and nitride films the median was 0.8 too, but that range was 0.5 to 1.6, and it predicted the changes between one laboratory's films no better than assuming none. In–Zn and In–Ga–Zn oxides read 0.45 to 0.75, and no oxide of Hf or Zr could be checked. Other temperatures are nearly unchecked, and the cold values can be much lower still, as Si₃N₄'s was at 100 K.", "cautions": ["Some of these results are doubtful; see the notes after them."], "at_300_k_w_per_m_k": 1.02, "along_x_y_and_z_at_300_k_w_per_m_k": [1.07, 1.02, 0.973], "by_temperature_w_per_m_k": {"100 K": 0.484, "150 K": 0.687, "200 K": 0.836, "250 K": 0.944, "300 K": 1.02, "400 K": 1.12, "500 K": 1.18, "600 K": 1.22}, "notes_on_the_results": {"cautions": ["In this cell, the Bragg reflections are near or over our limit for a glass, so there may be some crystalline order."]}}, "dielectric_response": {"method": "Perturbation theory in r²SCAN+rVV10 by our DFT code, on a shifted 2×2×2 mesh, with the ions' part from the harmonic modes at Γ. One soft mode can dominate that part in a cell.", "known_error": "These weren't themselves checked against measurements. In 356 oxide cells both constants were a median 2% above those of a method in VASP, whose static constant erred by about 25% against measured oxides. That one was 1.6 to 1.8 times too high for five of nine films with much La or Zr, and only 0.4 to 0.6 of the four highest measured constants, those of Nb₂O₅, SrTa₂O₆, LaLuO₃ and a bismuth borate.", "electronic_dielectric_constant": 5.33, "static_dielectric_constant": 29.8, "mean_born_charges_e": {"Hf": 5.42, "Nb": 6.41, "O": -2.63, "Ti": 5.35}}, "run_times": ["r²SCAN+rVV10 relaxation, perturbation theory with a field and Allen–Feldman sums in our DFT code (99 atoms): 488 s on 16 vCPUs (AMD EPYC)."]}